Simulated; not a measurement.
{"what": "The least recoil energy that knocks SiF off a surface, as in sputtering and in the ion step of plasma atomic layer etching", "surface": "Si(100)-(2×1), with one Cl on each dimer atom, then modified (Cl replaced by F: 4 in the cell, or 3.4 per nm²)", "kick": "It's given to the group SiF, led by its Si, along the outward normal. All its atoms get the same velocity, whereas a real collision usually hits one. Of a recoil of the Si alone, only 60% would be the motion of the group as a whole, so its threshold could be quite different.", "series": "Other records change the material, its ending, the modifier, its coverage, the kicked atoms or the angle.", "method": "Born–Oppenheimer molecular dynamics in plane-wave PAW DFT, with r²SCAN in VASP, a cutoff of 400 eV and no dipole correction. It has a shifted 2×2 mesh, Gaussian smearing of 0.08 eV, whose free energy it follows, and the PAW files Cl, F, H and Si.", "search": "The kicked atoms are given one common velocity, and the rest start still, at 0 K. Velocity Verlet moves them on VASP's forces, with no thermostat and a time step that keeps each move under about 0.1 Å. As bonds stretch, the electrons are solved again from spin-polarised starts, and a lower state is taken. A trial near the threshold then goes back to about where that state became the lower. The energy that it still gains is added to the outward motion of the kicked atoms and their ligands. A trial ends once the leading atom has turned back, or has come clear, with whatever it carries, by 2.5 Å more than the covalent radii's sum and at least 4 Å, or by 0.8 Å less once it's over the whole slab and pulled by under 0.2 eV/Å. One that does neither in 1.6 ps or 700 steps, or that nears the slab's next image, counts as not leaving. One that is clear counts as leaving if it has energy to spare. That is its kinetic energy along the normal, less the binding that remains and the numerical drift of the total energy, of which a hot molecule, or one with atoms that weren't kicked, is charged only its rise's share. The binding comes from the slab and the fragment calculated apart, each neutral and as it stands. Kicks are tried until one that takes it off and one that doesn't lie within 6%. That assumes that a stronger kick never does less, which can fail where the atom runs into others or can take them with it. Where that seemed likely, a weaker kick was tried too.", "limits": "This is one site and one direction, and counts only the first flight. What leaves is taken to be neutral, and the electrons stay in their lowest state that was found. Their total spin is free to change, which a real flight may be too quick for, and would then cost more. There are no vibrations, which would spread the threshold, and no spin–orbit coupling, which would lower it for a heavy open-shell atom. It isn't the ion energy at which sputtering begins, since an ion passes on only part of its energy, and that has to be turned outwards.", "check_against_measurements": "Three thresholds in r²SCAN were checked against electron-beam damage. A threshold's largest part is the energy to free an atom, which was checked by 24 elements' cohesive energies, without zero-point or spin–orbit terms. In r²SCAN those are a mean of 0.36 eV (6%) off, and the differences between elements 0.51 eV (25%), of which 94% have the right sign. The three thresholds meet the marks that were set beforehand, but those differences miss theirs, of 20%, so a comparison between elemental solids is rough. Si's own cohesive energy is 4.67 eV, 0.2% over its sublimation enthalpy at 298 K (CODATA, 1989). Its bonds to other elements weren't checked.", "slab": "Cl₄F₄H₁₆Si₅₆, over 118 Å². The slab was cut from the bulk crystal, with 7 atomic layers and an H-capped back. The lowest 2 layers and their H are held. The modified layer is the lowest, in r²SCAN+rVV10 in our DFT code, of those that learned potentials proposed after 6,358 trial structures. A plasma leaves a layer that is less ordered, and often thicker. Its lattice is r²SCAN+rVV10's, from our DFT code. Its free atoms were relaxed in r²SCAN in VASP, to a largest force of 0.03 eV/Å.", "threshold_in_r²SCAN": {"eV": 7.88, "between_eV": [7.669, 8.091], "found": "as the middle of those two kicks, to within 2.7%", "the_Si_leaves_just_above_it_as": "SiF", "ratio_to_the_frozen_removal_energy": 1.25, "note": "After a kick of 7.669 eV, SiF turns back, with any bonds to the slab stretched far or broken. It then still has 0.8 eV of sideways motion, and wasn't followed further, so it might bounce off, and a kick under this threshold remove it in the end."}, "the_kicked_atoms": {"about": "In r²SCAN, before the kick. Bonds are judged by distance, up to 1.25 times the covalent radii's sum, but none is counted between a compound's cations, and only one for an H on a non-metal. Bader's charges scatter by about 0.1 e between like atoms, and divide a bond between the host's own atoms unreliably.", "kicked_mass_Da": 47.1, "depth_of_the_Si_under_the_highest_atom_Å": 1.93, "bonds_to_the_rest_Å": {"Si–Si": [2.35, 2.35, 2.42]}, "bonds_within_the_group_Å": {"Si–F": [1.61]}, "Bader_charges_e": {"the_kicked_Si": 0.83, "the_whole_group": -0.02, "mean_of_the_atoms_that_hold_it": {"Si": 0.26}}, "the_slab's_gap_on_these_k_points_eV": 1.49}, "frozen_removal_energy": {"about": "The energy to take the kicked atoms far away with every atom frozen, theirs and the slab's, as single points on the r²SCAN structure. The slab and the free atoms are each neutral, and each the lowest that a few starting spins led to. The other methods start from r²SCAN's electronic states, and only rVV10 has long-range dispersion. Nothing relaxes, so it's more than a desorption energy.", "eV": {"r²SCAN": 6.31, "r²SCAN+rVV10": 6.5, "PBEsol": 6.17, "RPBE": 5.47, "HSE06": 6.44}, "the_methods": "agree that it costs energy", "spread_eV": 1.02, "spread_%_of_r²SCAN's": 16.2, "moments_in_r²SCAN_μB": {"free SiF": 1, "the slab that is left": 0.0}, "note": "A level of the slab's is partly filled, by the smearing or at only some k-points, so its moment isn't an isolated vacancy's."}, "trials_in_r²SCAN": [{"kick_eV": 7.669, "outcome": "the Si turned back, while still moving fast sideways", "after_fs": 210, "steps_calculated": 78, "highest_rise_of_the_group's_centre_Å": 3.62, "gained_by_changes_of_spin_state_eV": 0.05, "drift_of_the_total_energy_%_of_the_kick": 1.4}, {"kick_eV": 8.091, "outcome": "SiF leaves", "after_fs": 164, "steps_calculated": 67, "highest_rise_of_the_group's_centre_Å": 4.36, "kinetic_energy_along_the_normal_eV": 0.49, "binding_that_remains_eV": 0.28, "spare_eV": 0.09, "gained_by_changes_of_spin_state_eV": 0.04, "drift_of_the_total_energy_%_of_the_kick": 1.4}, {"kick_eV": 9.13, "outcome": "SiF leaves", "after_fs": 110, "steps_calculated": 50, "highest_rise_of_the_group's_centre_Å": 4.1, "kinetic_energy_along_the_normal_eV": 1.89, "binding_that_remains_eV": 0.23, "spare_eV": 1.59, "gained_by_changes_of_spin_state_eV": 0.2, "drift_of_the_total_energy_%_of_the_kick": 0.9}], "the_slowest_flight_that_left": {"about": "In r²SCAN, after the kick of 8.091 eV. The rise, the kinetic energy and the pull are along the normal, for the centre of mass of the kicked atoms with any ligands that hung on them, less any that have broken away. Their moment is that within the PAW spheres, which hold only part of it.", "columns": ["fs", "rise_Å", "kinetic_energy_eV", "the_cell's_potential_energy_eV", "pull_back_eV_per_Å", "moment_μB"], "rows": [[9.19, 0.52, 7.09, 0.99, 3.52, 0.0], [19.33, 1.02, 4.93, 2.95, 4.75, 0.0], [31.72, 1.51, 2.92, 4.67, 2.38, 0.16], [47.55, 2.01, 2.16, 5.28, 0.93, 0.09], [66.97, 2.55, 1.64, 5.75, 1.04, 0.08], [85.9, 3.0, 1.18, 6.1, 0.98, 0.0], [112.05, 3.53, 0.82, 6.41, 0.57, 0.19], [141.48, 4.02, 0.58, 6.61, 0.36, 0.22]], "hardest_pull_eV_per_Å": 4.79, "at_a_rise_of_Å": 1.18, "as_SiF_comes_clear": {"angle_from_the_normal_deg": 27, "kinetic_energy_of_its_sideways_motion_eV": 0.13, "kinetic_energy_of_its_rotation_and_vibration_eV": 0.12, "kinetic_energy_of_the_slab_eV": 0.67, "largest_move_of_an_atom_of_the_slab_Å": 1.12}}, "structure": {"about": "In Å, with atoms counted from 0.", "cell": [[10.872, 0.0, 0.0], [0.0, 10.872, 0.0], [0.0, 0.0, 24.9]], "symbols": ["Si", "Si", "Si", "Si", "Si", "Si", "Si", "Si", "Si", "Si", "Si", "Si", "Si", "Si", "Si", "Si", "H", "H", "H", "H", "H", "H", "H", "H", "H", "H", "H", "H", "H", "H", "H", "H", "Si", "Si", "Si", "Si", "Si", "Si", "Si", "Si", "Si", "Si", "Si", "Si", "Si", "Si", "Si", "Si", "Si", "Si", "Si", "Si", "Cl", "F", "Cl", "F", "Si", "Si", "Si", "Si", "Si", "Si", "Si", "Si", "Si", "Si", "Si", "Si", "Si", "Si", "Si", "Si", "Si", "Si", "Si", "Si", "Cl", "F", "Cl", "F"], "positions": [[5.436, 5.436, 2.927], [8.154, 8.154, 2.927], [5.436, 0.0, 2.927], [8.154, 2.718, 2.927], [0.0, 5.436, 2.927], [2.718, 8.154, 2.927], [0.0, 0.0, 2.927], [2.718, 2.718, 2.927], [9.513, 6.795, 4.286], [1.359, 9.513, 4.286], [9.513, 1.359, 4.286], [1.359, 4.077, 4.286], [4.077, 6.795, 4.286], [6.795, 9.513, 4.286], [4.077, 1.359, 4.286], [6.795, 4.077, 4.286], [4.63, 4.63, 2.004], [6.241, 6.241, 2.004], [7.348, 7.348, 2.004], [8.959, 8.959, 2.004], [4.632, 10.068, 2.0], [6.24, 0.804, 2.0], [7.35, 1.914, 2.0], [8.958, 3.522, 2.0], [0.804, 6.24, 2.0], [10.068, 4.632, 2.0], [3.522, 8.958, 2.0], [1.914, 7.35, 2.0], [0.805, 0.805, 2.004], [10.066, 10.066, 2.004], [1.913, 1.913, 2.004], [3.523, 3.523, 2.004], [8.173, 5.417, 5.643], [0.022, 8.132, 5.642], [8.134, 0.02, 5.643], [10.85, 2.74, 5.642], [1.36, 6.794, 7.072], [4.076, 9.514, 7.073], [1.357, 1.362, 6.925], [4.079, 4.075, 6.925], [0.0, 5.437, 8.467], [2.718, 8.154, 8.467], [0.0, 0.001, 8.249], [2.718, 2.719, 8.247], [4.138, 6.734, 9.725], [6.857, 9.453, 9.724], [4.015, 1.422, 9.724], [6.733, 4.14, 9.724], [3.227, 4.928, 10.931], [5.935, 7.657, 10.933], [2.209, 0.51, 10.93], [4.937, 3.217, 10.933], [5.446, 2.707, 12.862], [2.839, 5.316, 12.446], [5.427, 8.166, 12.862], [2.597, 0.123, 12.444], [13.609, -0.019, 5.643], [5.458, 2.696, 5.642], [13.57, -5.416, 5.643], [16.285, -2.695, 5.642], [6.796, 1.358, 7.072], [9.512, 4.078, 7.073], [6.793, -4.074, 6.925], [9.515, -1.361, 6.925], [5.436, 0.001, 8.467], [8.154, 2.719, 8.467], [5.436, -5.435, 8.249], [8.154, -2.717, 8.248], [9.574, 1.298, 9.725], [12.293, 4.017, 9.724], [9.45, -4.014, 9.724], [12.169, -1.296, 9.724], [8.663, -0.507, 10.931], [11.37, 2.221, 10.933], [7.645, -4.926, 10.929], [10.373, -2.218, 10.933], [10.882, -2.728, 12.862], [8.275, -0.12, 12.445], [10.862, 2.73, 12.862], [8.033, -5.313, 12.444]], "held_atoms": [0, 1, 2, 3, 4, 5, 6, 7, 8, 9, 10, 11, 12, 13, 14, 15, 16, 17, 18, 19, 20, 21, 22, 23, 24, 25, 26, 27, 28, 29, 30, 31], "kicked_atoms": [48, 53], "direction_of_the_kick": [0, 0, 1], "moves_of_over_0.2_Å_by_the_end_of_the_trial_at_8.091_eV": {"Si 44": [-0.38, -0.27, -0.06], "Si 45": [-0.15, -0.1, 0.16], "Si 46": [0.13, 0.08, 0.28], "Si 47": [-0.08, -0.13, 0.28], "Si 48": [-0.1, 0.1, 4.65], "Si 49": [-0.31, -0.19, 0.07], "Si 51": [0.22, -0.22, 0.65], "Cl 52": [0.79, -0.79, 0.11], "F 53": [1.24, -1.26, 3.93], "Si 68": [0.09, 0.14, 0.16], "Si 69": [0.27, 0.38, -0.06], "Si 73": [0.19, 0.31, 0.08]}}, "run_times": ["r²SCAN relaxation in VASP (80 atoms): 873 s on 32 vCPUs (AMD EPYC).", "single point in VASP (r²SCAN), 6 runs (78 to 80 atoms): 57 to 1,048 s each on 32 vCPUs (AMD EPYC, Intel Xeon).", "single points of a free atom or molecule in VASP, in several spin states (r²SCAN), 3 runs (2 atoms): 76 to 94 s each on 16 vCPUs (AMD EPYC).", "a leg of a r²SCAN trajectory in VASP, 7 runs (80 atoms): 1,380 to 4,660 s each on 32 vCPUs (AMD EPYC, Intel Xeon).", "single points in VASP (r²SCAN, r²SCAN+rVV10, PBEsol, RPBE), 2 runs (78 to 80 atoms): 157 to 373 s each on 32 vCPUs (AMD EPYC).", "single points of a free atom or molecule in VASP, in several spin states (r²SCAN, r²SCAN+rVV10, PBEsol, RPBE) (2 atoms): 66 s on 16 vCPUs (AMD EPYC).", "r²SCAN single point in VASP, with Bader's charges by critic2 (80 atoms): 80 s on 32 vCPUs (AMD EPYC).", "single points in VASP (r²SCAN, HSE06), 2 runs (78 to 80 atoms): 889 to 1,271 s each on 32 vCPUs (AMD EPYC).", "single points of a free atom or molecule in VASP, in several spin states (r²SCAN, HSE06) (2 atoms): 53 s on 16 vCPUs (AMD EPYC)."]}